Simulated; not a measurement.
{"formula": "KFe(SeO4)2", "space_group": "R-3", "property": "refractive index and optical absorption", "method": {"name": "r²SCAN+U by independent particles, moved to HSE06's gap, without excitons, local fields, phonons or spin–orbit coupling", "program": "our DFT code", "known_error": "We have no test on magnets, and in our tests on 54 other crystals with direct gaps over 1.2 eV, it missed the refractive index measured below the gap by 3% on average."}, "notes": ["In a magnet one shift for all transitions is crude, and those within an ion's own shell, which colour many such crystals, are missing.", "The onsets share the error of HSE06's gap. In our tests on 44 magnetic insulators of 3d metals, HSE06 missed the measured gap, mostly an edge of absorption, by 0.7 eV on average, and was usually too wide.", "The remaining notes are on the crystal's structure and ground state.", "In our tests on oxides, the gap in r²SCAN with a U missed measured ones by 0.5 eV on average, and was about as often too wide as too narrow.", "r²SCAN+U can choose the wrong magnetic order, or give one to a crystal that really has none."], "caution": "Some of these results are doubtful; see the notes after them.", "structure": {"cell": {"a": 4.967, "c": 24.587}, "sites": [["K", "3a", 0, 0, 0], ["Fe", "3b", 0, 0, 0.5], ["Se", "6c", 0, 0, 0.2372], ["O", "6c", 0, 0, 0.303], ["O", "18f", 0.0067, 0.3643, 0.8818]], "relaxed_in": "r²SCAN+U (U = 2.5 eV on Fe)", "starting_structure": "a calculated one from the Alexandria database"}, "values": {"refractive_index_at_long_wavelengths": 1.77, "electronic_permittivity": 3.14, "refractive_index_at_589_nm": 1.81, "birefringence_at_long_wavelengths": 0.001, "birefringence_at_589_nm": 0.002, "abbe_number": 26, "onset_of_direct_absorption_at_1_per_μm_eV": 4.01, "onset_above_band_gap_eV": 0.07, "onset_of_direct_absorption_at_10_per_μm_eV": 4.29, "direct_absorption_at_589_nm_per_μm": 0, "efficiency_of_an_ideal_solar_cell_0.5_μm_thick_by_direct_absorption_percent": 0.0}, "ground_state": {"method": "r²SCAN+U", "program": "our DFT code", "energy_above_hull_meV_per_atom": 6, "magnetic_order": "antiferromagnetic", "kind_of_order_is_decided_in_this_method": false}, "repeats": [{"of": "an absorption spectrum", "report": ["Optical spectrum by independent particles, in VASP with r²SCAN+U, on the structure that r²SCAN+U relaxed in our DFT code, without excitons, local fields, phonons or spin–orbit coupling. It takes from our DFT code what the highest bands add to ε₁. VASP's own direct gap at our DFT code's k-point is 2.94 eV, against 2.86 in our DFT code. VASP's spectrum is moved to the first run's gaps in HSE06, which weren't repeated here.", "It gives: Kane energy of the transition across the least direct gap, 0.04 eV; photon energy at which absorption reaches 1 per μm, 4.02 eV; height of the onset of absorption above the band gap, 0.08 eV; absorption coefficient at 589 nm, 0.00 per μm; spread of the onset of absorption between polarisations, 0.09 eV; refractive index at 589 nm, 1.82; birefringence at 589 nm, 0.001; electronic permittivity by independent particles, 3.15; Abbe number, 26.1; long-wave birefringence by independent particles, 0.000; limiting solar efficiency of a film 500 nm thick, 0.0%.", "The order of its spins splits polarisations that the printed crystal makes alike, so we don't rely on its spread of the onsets."]}], "notes_on_the_results": {"notes": ["Every transition is moved up by 1.11 eV, which makes the least direct gap 3.97 eV, as in HSE06. The band gap in HSE06 is 3.94 eV, and without phonons nothing is absorbed between the two.", "The transition across r²SCAN+U's least direct gap is weak: its Kane energy 2|p|²/m is 0.04 eV, as a mean over polarisations (0.05 across c and 0.01 along c). No transition at that point up to 3.0 eV higher has a mean Kane energy of 1 eV.", "Some polarisation reaches 1 per μm at 3.98 eV, and at 4.08 eV all of them do, a spread of 0.09 eV. By axis, it is first reached at 4.01 eV across c and 4.02 eV along c.", "Up to 11 eV, the mean ε₂, smoothed by 0.1 eV, has 5 peaks, of which the lowest in energy and the most prominent are 1.7 at 4.5 eV, 1.7 at 5.2 eV, 2.4 at 7.5 eV and 3.5 at 10.5 eV.", "The order of its spins splits polarisations that the given structure makes alike, so the spread of the onsets is unsure, and the birefringence may owe something to that order.", "The remaining notes are on the crystal's structure and ground state.", "The crystal lies 6 meV per atom above another structure of this formula, one from Alexandria in space group C2/m.", "The magnetic order is undecided, since the lowest states are too close to rank with confidence.", "The gap depends on the order: in r²SCAN+U and on the same k-points, another state, with a net moment of 5.0 μB per formula unit, has a gap that is 0.08 eV narrower."]}, "run_times": {"this_property": ["Our DFT code, HSE06 single point with band energies (24 atoms, 30 k-points, bands at 6 k-points, spin-polarised): 49 s on 16 vCPUs (AMD EPYC).", "Our DFT code, r²SCAN+U single point with independent-particle optics (24 atoms, 128 k-points, 189 bands, k·p interpolation between the k-points, spin-polarised): 3.0 min on 16 vCPUs (Intel Xeon).", "Our DFT code, r²SCAN+U single point with independent-particle optics (24 atoms, 128 k-points, 1 k-point for the optics, 49 empty bands, spin-polarised): 91 s on 16 vCPUs (Intel Xeon).", "Together these used 85 vCPU-minutes."]}}